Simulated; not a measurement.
{"formula": "Cu2IrS4", "space_group": "Imma", "property": "plasma frequency and Fermi velocity", "method": {"name": "r²SCAN", "program": "The DFT code and BoltzTraP2 26.3.1", "known_error": "In our tests on 28 metals, its plasma frequencies missed the measured ones by 13% in the median and were mostly too high, most of all in the magnets Fe and FeSn, at 1.7 and 2.6 times the measured."}, "notes": ["BoltzTraP2 interpolated the bands from 369 irreducible k-points. The sums over the Fermi surface are at 300 K, without spin–orbit coupling. The plasma frequency is Drude's, unscreened. All electrons are taken to have one mean free path λ, which isn't calculated. Correlations that make electrons heavier are left out."], "values": {"plasma_frequency_eV": 2.1, "rms_fermi_velocity_1e5_m_per_s": 2.13, "resistivity_times_mean_free_path_1e-16_ohm_m2": 26.8, "lowest_plasma_frequency_eV": 1.76, "highest_plasma_frequency_eV": 2.61, "resistivity_times_mean_free_path_along_best_axis_1e-16_ohm_m2": 18.5, "resistivity_times_mean_free_path_along_worst_axis_1e-16_ohm_m2": 36.4}, "structure": {"cell": {"a": 6.824, "b": 7.014, "c": 9.863}, "sites": [["Cu", "4c", 0.25, 0.25, 0.25], ["Cu", "4e", 0, 0.25, 0.6387], ["Ir", "4a", 0, 0, 0], ["S", "8h", 0, 0.0245, 0.2391], ["S", "8i", 0.2295, 0.25, 0.9964]], "relaxed_in": "r²SCAN", "starting_structure": "a calculated one from the Alexandria database"}, "ground_state": {"method": "r²SCAN", "program": "dft", "energy_above_hull_meV_per_atom": 92, "magnetic_order": "none"}, "notes_on_the_results": {"notes": ["The plasma frequency is 2.61 eV along b, 1.82 along a and 1.76 along c, with a root mean square of 2.10. On their own k-mesh, these sums have 0.62 states per eV and atom at the Fermi level.", "The resistivity times λ is 18.5 × 10⁻¹⁶ Ω m² along b, 32.7 along a and 36.4 along c, with a harmonic mean of 26.8."]}, "run_times": {"this_property": ["r²SCAN single point with band energies, 5 runs (14 atoms, 192 k-points): from 9 s (bands at 58 k-points) to 32 s (bands at 320 k-points) on 16 vCPUs (AMD EPYC), summing to 95 s.", "BoltzTraP2, band interpolation and Boltzmann transport, 3 runs (14 atoms, 7 bands): from 3 s (58 irreducible k-points) to 3 s (369 irreducible k-points) on 4 vCPUs (Intel Xeon), summing to 9 s.", "Together these used 26 vCPU-minutes."]}}